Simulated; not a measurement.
{"material": "monolayer BiOCl on Cu(111)", "family": "contacts to monolayer semiconductors", "design": {"channel": "BiOCl", "contact": "Cu", "face": null}, "system": "monolayer BiOCl on Cu(111)", "channel": "BiOCl", "contact": "Cu", "contact_structure": "fcc", "contact_face": "(111)", "method": "One unstrained sheet on a slab of the contact, relaxed in r²SCAN+rVV10 by our DFT code, with 0.1 eV of Gaussian smearing, from a structure that the learned potential PET-MAD had chosen and relaxed. The Fermi level and the electrostatic potential are from r²SCAN+rVV10 single points in our DFT code. The work of separation is from r²SCAN+rVV10 single points on the whole and its two parts, in our DFT code. The free sheet's HSE06 band edges, from our DFT code, with spin–orbit shifts from HSE06 runs with and without the coupling in our DFT code, are placed by the electrostatic potential at the sheet's innermost atoms. The values are the cells' weighted mean. The check against measurements used spin–orbit shifts from r²SCAN+rVV10 in VASP, and wasn't repeated with the shifts that are used here.", "check_against_measurements": {"summary": "Against published spectra of 18 monolayers on clean conductors (such as those of Bruix et al.), hole barriers were 0.20 eV off (root mean square, and 0.64 at worst), and the change from one channel to another 0.13 eV off, while three monolayer transistors' electron barriers (Xing et al. and Liu et al.) were 0.16 to 0.63 eV under the calculated ones. The change from one contact to another is much less sure: in those spectra it was 0.23 eV off, no better than predicting no change (0.20), and in devices, mostly of thicker flakes that were calculated as one sheet, it was 0.34 eV off against 0.42, a gain that rests on one laboratory's series, with only 5 of 14 large calculated changes measured at half their size or more. One more measured contact gave no result, as its relaxation didn't settle. A later comparison, with one spectrum each of MoSSe, WSSe, PtTe₂, phosphorene, arsenene and PbI₂ (such as that of Sakano et al.), was worse: their hole barriers were 0.38 eV off (0.73 for phosphorene), and a change of channel 0.41 eV, against 0.73 for predicting none. Beyond those, only the dichalcogenides of Mo and W, PtSe₂, InSe and GaSe were compared. The other properties, the metallic compounds and most of the other contacts weren't.", "properties": {"electron barrier": {"bar": "missed, with an error of 0.23 eV in a change of contact in spectra, against 0.20 for predicting no change, though it met the bar in devices and, over all the spectra, for a change of channel", "least_change_taken_as_resolved": "0.45 eV"}, "hole barrier": {"bar": "missed, with an error of 0.23 eV in a change of contact in spectra, against 0.20 for predicting no change, though it met the bar in devices and, over all the spectra, for a change of channel", "least_change_taken_as_resolved": "0.45 eV"}}, "failed": {"a barrier's change between two contacts, against spectra": "an error in a change of 0.23 eV, against a bar of 0.40 and 0.20 for predicting no change, though it beat that against devices"}}, "limits": "This is an ideal, clean and static contact to an undoped sheet, unlike a metal that is evaporated straight onto one. The free sheet's edges are moved rigidly, which leaves out the contact's screening of the gap and the mixing of their states. Barriers read from transistors can be far lower. Only pure Fe, Co and Ni have spin, and no charge density wave is looked for, though a contact's free top layer can relax into one. The sheet can shift one thin slab's work function by up to about 0.3 eV.", "caution": "Some of these results are doubtful; see the notes after them.", "definitions": "The electron barrier is the sheet's conduction edge less the Fermi level, and the hole barrier the Fermi level less its valence edge. The spacing is between the two facing planes of atoms. The work of separation parts the two without letting either relax.", "free_sheet": {"structure": "matlockite type", "lattice_A": [3.851, 3.851], "ionisation_energy_eV": 8.152, "electron_affinity_eV": 4.731}, "values": {"electron_barrier_eV": -0.379, "hole_barrier_eV": 3.801, "work_function_of_slab_underside_eV": 4.879, "vacuum_level_change_on_adding_sheet_eV": -0.491, "rigid_work_of_separation_J_per_m2": 0.414, "spacing_between_outer_planes_A": 2.667}, "cells": [{"contact_thickness": "5 planes", "contact_strains": [0.0197, 0.0093], "area_A2": 118.67, "weight": 0.5, "values": {"electron_barrier_eV": -0.378, "hole_barrier_eV": 3.8, "work_function_of_slab_underside_eV": 4.884, "vacuum_level_change_on_adding_sheet_eV": -0.496, "rigid_work_of_separation_J_per_m2": 0.416, "spacing_between_outer_planes_A": 2.672}, "largest_force_eV_per_A": 0.015, "structure_from_learned_potential": {"cell_A": [[-7.703, 0.0, 0.0], [-3.851, -15.406, 0.0], [0.0, 0.0, 30.044]], "symbols": ["Bi", "Cl", "Bi", "O", "O", "Cl", "Bi", "Cl", "Bi", "O", "O", "Cl", "Bi", "Cl", "Bi", "O", "O", "Cl", "Bi", "Cl", "Bi", "O", "O", "Cl", "Bi", "Cl", "Bi", "O", "O", "Cl", "Bi", "Cl", "Bi", "O", "O", "Cl", "Bi", "Cl", "Bi", "O", "O", "Cl", "Bi", "Cl", "Bi", "O", "O", "Cl", "Cu", "Cu", "Cu", "Cu", "Cu", "Cu", "Cu", "Cu", "Cu", "Cu", "Cu", "Cu", "Cu", "Cu", "Cu", "Cu", "Cu", "Cu", "Cu", "Cu", "Cu", "Cu", "Cu", "Cu", "Cu", "Cu", "Cu", "Cu", "Cu", "Cu", "Cu", "Cu", "Cu", "Cu", "Cu", "Cu", "Cu", "Cu", "Cu", "Cu", "Cu", "Cu", "Cu", "Cu", "Cu", "Cu", "Cu", "Cu", "Cu", "Cu", "Cu", "Cu", "Cu", "Cu", "Cu", "Cu", "Cu", "Cu", "Cu", "Cu", "Cu", "Cu", "Cu", "Cu", "Cu", "Cu", "Cu", "Cu", "Cu", "Cu", "Cu", "Cu", "Cu", "Cu", "Cu", "Cu", "Cu", "Cu", "Cu", "Cu", "Cu", "Cu", "Cu", "Cu", "Cu", "Cu", "Cu", "Cu", "Cu", "Cu", "Cu", "Cu", "Cu", "Cu", "Cu", "Cu", "Cu", "Cu", "Cu", "Cu", "Cu", "Cu", "Cu", "Cu", "Cu"], "positions_A": [[-14.762, -17.522, 21.646], [-12.832, -15.599, 23.027], [-12.835, -15.596, 19.127], [-14.751, -15.595, 20.36], [-12.834, -17.524, 20.348], [-14.807, -17.533, 17.673], [-14.76, -13.667, 21.646], [-12.829, -11.755, 23.038], [-12.832, -11.738, 19.131], [-14.753, -11.74, 20.369], [-12.832, -13.668, 20.352], [-14.796, -13.645, 17.664], [-14.757, -9.818, 21.657], [-12.829, -7.892, 23.044], [-12.832, -7.893, 19.133], [-14.759, -7.896, 20.377], [-12.831, -9.821, 20.375], [-14.761, -9.806, 17.639], [-10.909, -17.522, 21.646], [-8.981, -15.597, 23.027], [-8.984, -15.598, 19.122], [-10.916, -15.595, 20.36], [-8.982, -17.524, 20.371], [-10.858, -17.534, 17.675], [-10.907, -13.668, 21.647], [-8.978, -11.752, 23.037], [-8.981, -11.743, 19.127], [-10.909, -11.74, 20.369], [-8.981, -13.666, 20.371], [-10.868, -13.646, 17.664], [-10.905, -9.818, 21.657], [-8.977, -7.889, 23.044], [-8.981, -7.898, 19.134], [-10.902, -7.896, 20.377], [-8.979, -9.817, 20.377], [-10.896, -9.806, 17.643], [-10.908, -5.97, 21.655], [-8.979, -4.032, 23.034], [-8.983, -4.048, 19.132], [-10.9, -4.046, 20.367], [-8.98, -5.97, 20.365], [-10.938, -5.994, 17.66], [-7.056, -5.97, 21.656], [-5.129, -4.034, 23.033], [-5.132, -4.046, 19.127], [-7.063, -4.047, 20.367], [-5.129, -5.973, 20.38], [-7.02, -5.995, 17.66], [-2.562, -8.828, 15.131], [-3.862, -11.007, 15.11], [-5.136, -13.195, 15.077], [-0.017, -0.01, 15.079], [-1.284, -2.21, 15.085], [-2.551, -4.414, 15.085], [-3.848, -6.598, 15.157], [-5.135, -8.78, 15.07], [-6.41, -11.004, 15.111], [-7.696, -13.224, 15.165], [-2.551, -0.009, 15.078], [-3.842, -2.206, 15.177], [-5.135, -4.392, 15.068], [-6.422, -6.595, 15.157], [-7.708, -8.825, 15.128], [-8.988, -11.046, 15.068], [-10.277, -13.226, 15.166], [-5.135, -0.019, 15.068], [-6.426, -2.206, 15.178], [-7.719, -4.412, 15.084], [-8.987, -6.635, 15.074], [-8.987, -9.537, 13.095], [-10.271, -11.738, 13.095], [-3.852, -13.939, 13.095], [-6.419, -0.734, 13.095], [-7.703, -2.934, 13.095], [-1.284, -5.135, 13.095], [-2.568, -7.336, 13.095], [-3.852, -9.537, 13.095], [-5.135, -11.738, 13.095], [-6.419, -13.939, 13.095], [-1.284, -0.734, 13.095], [-2.568, -2.934, 13.095], [-3.852, -5.135, 13.095], [-5.135, -7.336, 13.095], [-6.419, -9.537, 13.095], [-7.703, -11.738, 13.095], [-8.987, -13.939, 13.095], [-3.852, -0.734, 13.095], [-5.135, -2.934, 13.095], [-6.419, -5.135, 13.095], [-7.703, -7.336, 13.095], [-7.703, -10.271, 11.062], [-8.987, -12.471, 11.062], [-10.271, -14.672, 11.062], [-5.135, -1.467, 11.062], [-6.419, -3.668, 11.062], [-7.703, -5.869, 11.062], [-8.987, -8.07, 11.062], [-10.271, -10.271, 11.062], [-3.852, -12.471, 11.062], [-5.135, -14.672, 11.062], [-7.703, -1.467, 11.062], [-1.284, -3.668, 11.062], [-2.568, -5.869, 11.062], [-3.852, -8.07, 11.062], [-5.135, -10.271, 11.062], [-6.419, -12.471, 11.062], [-7.703, -14.672, 11.062], [-2.568, -1.467, 11.062], [-3.852, -3.668, 11.062], [-5.135, -5.869, 11.062], [-6.419, -8.07, 11.062], [-6.419, -11.004, 9.022], [-7.703, -13.205, 9.022], [-5.135, 0.0, 9.022], [-3.852, -2.201, 9.022], [-5.135, -4.402, 9.022], [-6.419, -6.602, 9.022], [-7.703, -8.803, 9.022], [-8.987, -11.004, 9.022], [-10.271, -13.205, 9.022], [0.0, 0.0, 9.022], [-6.419, -2.201, 9.022], [-7.703, -4.402, 9.022], [-8.987, -6.602, 9.022], [-2.568, -8.803, 9.022], [-3.852, -11.004, 9.022], [-5.135, -13.205, 9.022], [-2.568, 0.0, 9.022], [-1.284, -2.201, 9.022], [-2.568, -4.402, 9.022], [-3.852, -6.602, 9.022], [-5.135, -8.803, 9.022], [-5.135, -11.738, 7.0], [-6.419, -13.939, 7.0], [-3.852, -0.734, 7.0], [-2.568, -2.934, 7.0], [-3.852, -5.135, 7.0], [-5.135, -7.336, 7.0], [-6.419, -9.537, 7.0], [-7.703, -11.738, 7.0], [-8.987, -13.939, 7.0], [-6.419, -0.734, 7.0], [-5.135, -2.934, 7.0], [-6.419, -5.135, 7.0], [-7.703, -7.336, 7.0], [-8.987, -9.537, 7.0], [-10.271, -11.738, 7.0], [-3.852, -13.939, 7.0], [-1.284, -0.734, 7.0], [-7.703, -2.934, 7.0], [-1.284, -5.135, 7.0], [-2.568, -7.336, 7.0], [-3.852, -9.537, 7.0]]}, "structure_after_dft": {"cell_A": [[-7.703, 0.0, 0.0], [-3.851, -15.406, 0.0], [0.0, 0.0, 30.044]], "symbols": ["Bi", "Cl", "Bi", "O", "O", "Cl", "Bi", "Cl", "Bi", "O", "O", "Cl", "Bi", "Cl", "Bi", "O", "O", "Cl", "Bi", "Cl", "Bi", "O", "O", "Cl", "Bi", "Cl", "Bi", "O", "O", "Cl", "Bi", "Cl", "Bi", "O", "O", "Cl", "Bi", "Cl", "Bi", "O", "O", "Cl", "Bi", "Cl", "Bi", "O", "O", "Cl", "Cu", "Cu", "Cu", "Cu", "Cu", "Cu", "Cu", "Cu", "Cu", "Cu", "Cu", "Cu", "Cu", "Cu", "Cu", "Cu", "Cu", "Cu", "Cu", "Cu", "Cu", "Cu", "Cu", "Cu", "Cu", "Cu", "Cu", "Cu", "Cu", "Cu", "Cu", "Cu", "Cu", "Cu", "Cu", "Cu", "Cu", "Cu", "Cu", "Cu", "Cu", "Cu", "Cu", "Cu", "Cu", "Cu", "Cu", "Cu", "Cu", "Cu", "Cu", "Cu", "Cu", "Cu", "Cu", "Cu", "Cu", "Cu", "Cu", "Cu", "Cu", "Cu", "Cu", "Cu", "Cu", "Cu", "Cu", "Cu", "Cu", "Cu", "Cu", "Cu", "Cu", "Cu", "Cu", "Cu", "Cu", "Cu", "Cu", "Cu", "Cu", "Cu", "Cu", "Cu", "Cu", "Cu", "Cu", "Cu", "Cu", "Cu", "Cu", "Cu", "Cu", "Cu", "Cu", "Cu", "Cu", "Cu", "Cu", "Cu", "Cu", "Cu", "Cu", "Cu", "Cu"], "positions_A": [[-14.761, -17.525, 21.662], [-12.835, -15.602, 23.046], [-12.835, -15.598, 19.136], [-14.757, -15.599, 20.388], [-12.835, -17.525, 20.381], [-14.791, -17.532, 17.746], [-14.761, -13.673, 21.664], [-12.835, -11.755, 23.055], [-12.835, -11.742, 19.144], [-14.759, -11.746, 20.399], [-12.835, -13.674, 20.386], [-14.786, -13.658, 17.746], [-14.761, -9.822, 21.674], [-12.835, -7.895, 23.059], [-12.835, -7.896, 19.148], [-14.762, -7.897, 20.405], [-12.835, -9.824, 20.405], [-14.766, -9.815, 17.757], [-10.909, -17.525, 21.662], [-8.984, -15.603, 23.046], [-8.984, -15.599, 19.138], [-10.913, -15.599, 20.388], [-8.984, -17.525, 20.398], [-10.879, -17.532, 17.746], [-10.909, -13.673, 21.664], [-8.984, -11.755, 23.055], [-8.984, -11.746, 19.144], [-10.912, -11.746, 20.399], [-8.984, -13.673, 20.4], [-10.884, -13.658, 17.746], [-10.909, -9.822, 21.674], [-8.984, -7.894, 23.059], [-8.983, -7.901, 19.148], [-10.908, -7.897, 20.405], [-8.984, -9.822, 20.408], [-10.905, -9.815, 17.756], [-10.909, -5.971, 21.671], [-8.984, -4.038, 23.05], [-8.984, -4.05, 19.141], [-10.906, -4.047, 20.394], [-8.984, -5.971, 20.397], [-10.928, -5.986, 17.754], [-7.058, -5.971, 21.671], [-5.132, -4.038, 23.05], [-5.132, -4.048, 19.142], [-7.061, -4.047, 20.394], [-5.132, -5.972, 20.407], [-7.039, -5.986, 17.754], [-2.56, -8.821, 15.087], [-3.859, -11.021, 15.076], [-5.134, -13.207, 15.065], [-0.012, -0.017, 15.06], [-1.282, -2.217, 15.066], [-2.554, -4.418, 15.064], [-3.852, -6.617, 15.103], [-5.134, -8.801, 15.059], [-6.408, -11.021, 15.076], [-7.702, -13.222, 15.113], [-2.553, -0.017, 15.06], [-3.849, -2.216, 15.12], [-5.134, -4.407, 15.052], [-6.415, -6.617, 15.104], [-7.708, -8.821, 15.087], [-8.985, -11.035, 15.055], [-10.269, -13.222, 15.114], [-5.134, -0.02, 15.05], [-6.419, -2.216, 15.12], [-7.714, -4.418, 15.064], [-8.985, -6.632, 15.062], [-8.987, -9.537, 13.07], [-10.271, -11.738, 13.07], [-3.852, -13.939, 13.07], [-6.419, -0.734, 13.07], [-7.703, -2.934, 13.07], [-1.284, -5.135, 13.07], [-2.568, -7.336, 13.07], [-3.852, -9.537, 13.07], [-5.135, -11.738, 13.07], [-6.419, -13.939, 13.07], [-1.284, -0.734, 13.07], [-2.568, -2.934, 13.07], [-3.852, -5.135, 13.07], [-5.135, -7.336, 13.07], [-6.419, -9.537, 13.07], [-7.703, -11.738, 13.07], [-8.987, -13.939, 13.07], [-3.852, -0.734, 13.07], [-5.135, -2.934, 13.07], [-6.419, -5.135, 13.07], [-7.703, -7.336, 13.07], [-7.703, -10.271, 11.043], [-8.987, -12.471, 11.043], [-10.271, -14.672, 11.043], [-5.135, -1.467, 11.043], [-6.419, -3.668, 11.043], [-7.703, -5.869, 11.043], [-8.987, -8.07, 11.043], [-10.271, -10.271, 11.043], [-3.852, -12.471, 11.043], [-5.135, -14.672, 11.043], [-7.703, -1.467, 11.043], [-1.284, -3.668, 11.043], [-2.568, -5.869, 11.043], [-3.852, -8.07, 11.043], [-5.135, -10.271, 11.043], [-6.419, -12.471, 11.043], [-7.703, -14.672, 11.043], [-2.568, -1.467, 11.043], [-3.852, -3.668, 11.043], [-5.135, -5.869, 11.043], [-6.419, -8.07, 11.043], [-6.419, -11.004, 9.013], [-7.703, -13.205, 9.013], [-5.135, 0.0, 9.013], [-3.852, -2.201, 9.013], [-5.135, -4.402, 9.013], [-6.419, -6.602, 9.013], [-7.703, -8.803, 9.013], [-8.987, -11.004, 9.013], [-10.271, -13.205, 9.013], [0.0, 0.0, 9.013], [-6.419, -2.201, 9.013], [-7.703, -4.402, 9.013], [-8.987, -6.602, 9.013], [-2.568, -8.803, 9.013], [-3.852, -11.004, 9.013], [-5.135, -13.205, 9.013], [-2.568, 0.0, 9.013], [-1.284, -2.201, 9.013], [-2.568, -4.402, 9.013], [-3.852, -6.602, 9.013], [-5.135, -8.803, 9.013], [-5.135, -11.738, 6.998], [-6.419, -13.939, 6.998], [-3.852, -0.734, 6.998], [-2.568, -2.934, 6.998], [-3.852, -5.135, 6.998], [-5.135, -7.336, 6.998], [-6.419, -9.537, 6.998], [-7.703, -11.738, 6.998], [-8.987, -13.939, 6.998], [-6.419, -0.734, 6.998], [-5.135, -2.934, 6.998], [-6.419, -5.135, 6.998], [-7.703, -7.336, 6.998], [-8.987, -9.537, 6.998], [-10.271, -11.738, 6.998], [-3.852, -13.939, 6.998], [-1.284, -0.734, 6.998], [-7.703, -2.934, 6.998], [-1.284, -5.135, 6.998], [-2.568, -7.336, 6.998], [-3.852, -9.537, 6.998]]}}, {"contact_thickness": "6 planes", "contact_strains": [0.0197, 0.0093], "area_A2": 118.67, "weight": 0.5, "values": {"electron_barrier_eV": -0.38, "hole_barrier_eV": 3.801, "work_function_of_slab_underside_eV": 4.874, "vacuum_level_change_on_adding_sheet_eV": -0.485, "rigid_work_of_separation_J_per_m2": 0.412, "spacing_between_outer_planes_A": 2.663}, "largest_force_eV_per_A": 0.015, "structure_from_learned_potential": {"cell_A": [[-7.703, 0.0, 0.0], [-3.851, -15.406, 0.0], [0.0, 0.0, 32.092]], "symbols": ["Bi", "Cl", "Bi", "O", "O", "Cl", "Bi", "Cl", "Bi", "O", "O", "Cl", "Bi", "Cl", "Bi", "O", "O", "Cl", "Bi", "Cl", "Bi", "O", "O", "Cl", "Bi", "Cl", "Bi", "O", "O", "Cl", "Bi", "Cl", "Bi", "O", "O", "Cl", "Bi", "Cl", "Bi", "O", "O", "Cl", "Bi", "Cl", "Bi", "O", "O", "Cl", "Cu", "Cu", "Cu", "Cu", "Cu", "Cu", "Cu", "Cu", "Cu", "Cu", "Cu", "Cu", "Cu", "Cu", "Cu", "Cu", "Cu", "Cu", "Cu", "Cu", "Cu", "Cu", "Cu", "Cu", "Cu", "Cu", "Cu", "Cu", "Cu", "Cu", "Cu", "Cu", "Cu", "Cu", "Cu", "Cu", "Cu", "Cu", "Cu", "Cu", "Cu", "Cu", "Cu", "Cu", "Cu", "Cu", "Cu", "Cu", "Cu", "Cu", "Cu", "Cu", "Cu", "Cu", "Cu", "Cu", "Cu", "Cu", "Cu", "Cu", "Cu", "Cu", "Cu", "Cu", "Cu", "Cu", "Cu", "Cu", "Cu", "Cu", "Cu", "Cu", "Cu", "Cu", "Cu", "Cu", "Cu", "Cu", "Cu", "Cu", "Cu", "Cu", "Cu", "Cu", "Cu", "Cu", "Cu", "Cu", "Cu", "Cu", "Cu", "Cu", "Cu", "Cu", "Cu", "Cu", "Cu", "Cu", "Cu", "Cu", "Cu", "Cu", "Cu", "Cu", "Cu", "Cu", "Cu", "Cu", "Cu", "Cu", "Cu", "Cu", "Cu", "Cu", "Cu", "Cu", "Cu", "Cu", "Cu", "Cu", "Cu", "Cu", "Cu", "Cu", "Cu", "Cu"], "positions_A": [[-14.764, -17.521, 23.694], [-12.834, -15.597, 25.075], [-12.837, -15.595, 21.176], [-14.753, -15.593, 22.409], [-12.835, -17.522, 22.397], [-14.808, -17.531, 19.722], [-14.762, -13.666, 23.695], [-12.831, -11.754, 25.086], [-12.834, -11.737, 21.179], [-14.754, -11.738, 22.417], [-12.834, -13.667, 22.401], [-14.797, -13.644, 19.713], [-14.759, -9.817, 23.705], [-12.83, -7.891, 25.092], [-12.834, -7.891, 21.181], [-14.76, -7.895, 22.425], [-12.832, -9.819, 22.423], [-14.763, -9.804, 19.689], [-10.911, -17.521, 23.694], [-8.982, -15.596, 25.075], [-8.985, -15.596, 21.17], [-10.917, -15.593, 22.408], [-8.984, -17.522, 22.419], [-10.86, -17.533, 19.724], [-10.909, -13.666, 23.695], [-8.98, -11.75, 25.085], [-8.983, -11.742, 21.175], [-10.911, -11.739, 22.417], [-8.983, -13.665, 22.419], [-10.87, -13.645, 19.712], [-10.907, -9.817, 23.705], [-8.979, -7.888, 25.092], [-8.982, -7.897, 21.182], [-10.904, -7.894, 22.425], [-8.981, -9.816, 22.425], [-10.898, -9.806, 19.692], [-10.91, -5.968, 23.703], [-8.981, -4.031, 25.082], [-8.985, -4.047, 21.18], [-10.902, -4.045, 22.415], [-8.982, -5.968, 22.414], [-10.939, -5.992, 19.708], [-7.057, -5.968, 23.704], [-5.13, -4.032, 25.081], [-5.133, -4.044, 21.175], [-7.064, -4.045, 22.415], [-5.131, -5.971, 22.428], [-7.022, -5.992, 19.708], [-2.562, -8.828, 17.179], [-3.862, -11.007, 17.158], [-5.136, -13.195, 17.125], [-0.017, -0.01, 17.127], [-1.284, -2.21, 17.133], [-2.551, -4.414, 17.133], [-3.848, -6.598, 17.205], [-5.135, -8.78, 17.118], [-6.409, -11.004, 17.159], [-7.696, -13.223, 17.214], [-2.551, -0.009, 17.127], [-3.842, -2.206, 17.226], [-5.135, -4.392, 17.117], [-6.422, -6.595, 17.205], [-7.708, -8.825, 17.177], [-8.988, -11.046, 17.116], [-10.277, -13.225, 17.214], [-5.135, -0.019, 17.116], [-6.425, -2.206, 17.227], [-7.719, -4.412, 17.132], [-8.987, -6.636, 17.122], [-8.987, -9.537, 15.142], [-10.271, -11.738, 15.142], [-3.852, -13.939, 15.142], [-6.419, -0.734, 15.142], [-7.703, -2.934, 15.142], [-1.284, -5.135, 15.142], [-2.568, -7.336, 15.142], [-3.852, -9.537, 15.142], [-5.135, -11.738, 15.142], [-6.419, -13.939, 15.142], [-1.284, -0.734, 15.142], [-2.568, -2.934, 15.142], [-3.852, -5.135, 15.142], [-5.135, -7.336, 15.142], [-6.419, -9.537, 15.142], [-7.703, -11.738, 15.142], [-8.987, -13.939, 15.142], [-3.852, -0.734, 15.142], [-5.135, -2.934, 15.142], [-6.419, -5.135, 15.142], [-7.703, -7.336, 15.142], [-7.703, -10.271, 13.107], [-8.987, -12.471, 13.107], [-10.271, -14.672, 13.107], [-5.135, -1.467, 13.107], [-6.419, -3.668, 13.107], [-7.703, -5.869, 13.107], [-8.987, -8.07, 13.107], [-10.271, -10.271, 13.107], [-3.852, -12.471, 13.107], [-5.135, -14.672, 13.107], [-7.703, -1.467, 13.107], [-1.284, -3.668, 13.107], [-2.568, -5.869, 13.107], [-3.852, -8.07, 13.107], [-5.135, -10.271, 13.107], [-6.419, -12.471, 13.107], [-7.703, -14.672, 13.107], [-2.568, -1.467, 13.107], [-3.852, -3.668, 13.107], [-5.135, -5.869, 13.107], [-6.419, -8.07, 13.107], [-6.419, -11.004, 11.063], [-7.703, -13.205, 11.063], [-5.135, 0.0, 11.063], [-3.852, -2.201, 11.063], [-5.135, -4.402, 11.063], [-6.419, -6.602, 11.063], [-7.703, -8.803, 11.063], [-8.987, -11.004, 11.063], [-10.271, -13.205, 11.063], [0.0, 0.0, 11.063], [-6.419, -2.201, 11.063], [-7.703, -4.402, 11.063], [-8.987, -6.602, 11.063], [-2.568, -8.803, 11.063], [-3.852, -11.004, 11.063], [-5.135, -13.205, 11.063], [-2.568, 0.0, 11.063], [-1.284, -2.201, 11.063], [-2.568, -4.402, 11.063], [-3.852, -6.602, 11.063], [-5.135, -8.803, 11.063], [-5.135, -11.738, 9.022], [-6.419, -13.939, 9.022], [-3.852, -0.734, 9.022], [-2.568, -2.934, 9.022], [-3.852, -5.135, 9.022], [-5.135, -7.336, 9.022], [-6.419, -9.537, 9.022], [-7.703, -11.738, 9.022], [-8.987, -13.939, 9.022], [-6.419, -0.734, 9.022], [-5.135, -2.934, 9.022], [-6.419, -5.135, 9.022], [-7.703, -7.336, 9.022], [-8.987, -9.537, 9.022], [-10.271, -11.738, 9.022], [-3.852, -13.939, 9.022], [-1.284, -0.734, 9.022], [-7.703, -2.934, 9.022], [-1.284, -5.135, 9.022], [-2.568, -7.336, 9.022], [-3.852, -9.537, 9.022], [-3.852, -12.471, 7.0], [-5.135, -14.672, 7.0], [-2.568, -1.467, 7.0], [-1.284, -3.668, 7.0], [-2.568, -5.869, 7.0], [-3.852, -8.07, 7.0], [-5.135, -10.271, 7.0], [-6.419, -12.471, 7.0], [-7.703, -14.672, 7.0], [-5.135, -1.467, 7.0], [-3.852, -3.668, 7.0], [-5.135, -5.869, 7.0], [-6.419, -8.07, 7.0], [-7.703, -10.271, 7.0], [-8.987, -12.471, 7.0], [-10.271, -14.672, 7.0], [-7.703, -1.467, 7.0], [-6.419, -3.668, 7.0], [-7.703, -5.869, 7.0], [-8.987, -8.07, 7.0], [-10.271, -10.271, 7.0]]}, "structure_after_dft": {"cell_A": [[-7.703, 0.0, 0.0], [-3.851, -15.406, 0.0], [0.0, 0.0, 32.092]], "symbols": ["Bi", "Cl", "Bi", "O", "O", "Cl", "Bi", "Cl", "Bi", "O", "O", "Cl", "Bi", "Cl", "Bi", "O", "O", "Cl", "Bi", "Cl", "Bi", "O", "O", "Cl", "Bi", "Cl", "Bi", "O", "O", "Cl", "Bi", "Cl", "Bi", "O", "O", "Cl", "Bi", "Cl", "Bi", "O", "O", "Cl", "Bi", "Cl", "Bi", "O", "O", "Cl", "Cu", "Cu", "Cu", "Cu", "Cu", "Cu", "Cu", "Cu", "Cu", "Cu", "Cu", "Cu", "Cu", "Cu", "Cu", "Cu", "Cu", "Cu", "Cu", "Cu", "Cu", "Cu", "Cu", "Cu", "Cu", "Cu", "Cu", "Cu", "Cu", "Cu", "Cu", "Cu", "Cu", "Cu", "Cu", "Cu", "Cu", "Cu", "Cu", "Cu", "Cu", "Cu", "Cu", "Cu", "Cu", "Cu", "Cu", "Cu", "Cu", "Cu", "Cu", "Cu", "Cu", "Cu", "Cu", "Cu", "Cu", "Cu", "Cu", "Cu", "Cu", "Cu", "Cu", "Cu", "Cu", "Cu", "Cu", "Cu", "Cu", "Cu", "Cu", "Cu", "Cu", "Cu", "Cu", "Cu", "Cu", "Cu", "Cu", "Cu", "Cu", "Cu", "Cu", "Cu", "Cu", "Cu", "Cu", "Cu", "Cu", "Cu", "Cu", "Cu", "Cu", "Cu", "Cu", "Cu", "Cu", "Cu", "Cu", "Cu", "Cu", "Cu", "Cu", "Cu", "Cu", "Cu", "Cu", "Cu", "Cu", "Cu", "Cu", "Cu", "Cu", "Cu", "Cu", "Cu", "Cu", "Cu", "Cu", "Cu", "Cu", "Cu", "Cu", "Cu", "Cu", "Cu"], "positions_A": [[-14.762, -17.523, 23.698], [-12.836, -15.6, 25.082], [-12.836, -15.596, 21.172], [-14.758, -15.597, 22.423], [-12.836, -17.523, 22.416], [-14.792, -17.531, 19.782], [-14.762, -13.671, 23.7], [-12.836, -11.754, 25.091], [-12.836, -11.74, 21.18], [-14.76, -11.744, 22.436], [-12.836, -13.672, 22.422], [-14.787, -13.655, 19.781], [-14.762, -9.821, 23.711], [-12.836, -7.893, 25.096], [-12.836, -7.894, 21.186], [-14.763, -7.896, 22.443], [-12.836, -9.822, 22.442], [-14.766, -9.812, 19.792], [-10.91, -17.523, 23.698], [-8.985, -15.601, 25.082], [-8.985, -15.597, 21.174], [-10.914, -15.597, 22.423], [-8.985, -17.523, 22.433], [-10.88, -17.531, 19.782], [-10.911, -13.671, 23.7], [-8.985, -11.754, 25.091], [-8.985, -11.743, 21.18], [-10.913, -11.744, 22.435], [-8.985, -13.67, 22.436], [-10.885, -13.655, 19.781], [-10.91, -9.821, 23.711], [-8.985, -7.892, 25.096], [-8.985, -7.899, 21.185], [-10.91, -7.896, 22.443], [-8.985, -9.82, 22.444], [-10.906, -9.812, 19.791], [-10.91, -5.97, 23.708], [-8.985, -4.035, 25.087], [-8.985, -4.049, 21.177], [-10.907, -4.045, 22.431], [-8.985, -5.969, 22.434], [-10.929, -5.985, 19.79], [-7.059, -5.969, 23.708], [-5.133, -4.036, 25.087], [-5.133, -4.046, 21.179], [-7.063, -4.045, 22.431], [-5.133, -5.97, 22.444], [-7.04, -5.985, 19.79], [-2.561, -8.817, 17.132], [-3.862, -11.017, 17.119], [-5.136, -13.203, 17.11], [-0.015, -0.013, 17.104], [-1.285, -2.212, 17.111], [-2.555, -4.414, 17.108], [-3.856, -6.613, 17.146], [-5.136, -8.797, 17.104], [-6.41, -11.017, 17.119], [-7.705, -13.218, 17.157], [-2.554, -0.013, 17.104], [-3.852, -2.212, 17.163], [-5.136, -4.403, 17.097], [-6.417, -6.613, 17.147], [-7.711, -8.817, 17.131], [-8.987, -11.031, 17.099], [-10.27, -13.218, 17.158], [-5.136, -0.016, 17.095], [-6.42, -2.212, 17.163], [-7.717, -4.414, 17.108], [-8.988, -6.628, 17.107], [-8.987, -9.537, 15.118], [-10.271, -11.738, 15.118], [-3.852, -13.939, 15.118], [-6.419, -0.734, 15.118], [-7.703, -2.934, 15.118], [-1.284, -5.135, 15.118], [-2.568, -7.336, 15.118], [-3.852, -9.537, 15.118], [-5.135, -11.738, 15.118], [-6.419, -13.939, 15.118], [-1.284, -0.734, 15.118], [-2.568, -2.934, 15.118], [-3.852, -5.135, 15.118], [-5.135, -7.336, 15.118], [-6.419, -9.537, 15.118], [-7.703, -11.738, 15.118], [-8.987, -13.939, 15.118], [-3.852, -0.734, 15.118], [-5.135, -2.934, 15.118], [-6.419, -5.135, 15.118], [-7.703, -7.336, 15.118], [-7.703, -10.271, 13.09], [-8.987, -12.471, 13.09], [-10.271, -14.672, 13.09], [-5.135, -1.467, 13.09], [-6.419, -3.668, 13.09], [-7.703, -5.869, 13.09], [-8.987, -8.07, 13.09], [-10.271, -10.271, 13.09], [-3.852, -12.471, 13.09], [-5.135, -14.672, 13.09], [-7.703, -1.467, 13.09], [-1.284, -3.668, 13.09], [-2.568, -5.869, 13.09], [-3.852, -8.07, 13.09], [-5.135, -10.271, 13.09], [-6.419, -12.471, 13.09], [-7.703, -14.672, 13.09], [-2.568, -1.467, 13.09], [-3.852, -3.668, 13.09], [-5.135, -5.869, 13.09], [-6.419, -8.07, 13.09], [-6.419, -11.004, 11.057], [-7.703, -13.205, 11.057], [-5.135, 0.0, 11.057], [-3.852, -2.201, 11.057], [-5.135, -4.402, 11.057], [-6.419, -6.602, 11.057], [-7.703, -8.803, 11.057], [-8.987, -11.004, 11.057], [-10.271, -13.205, 11.057], [0.0, 0.0, 11.057], [-6.419, -2.201, 11.057], [-7.703, -4.402, 11.057], [-8.987, -6.602, 11.057], [-2.568, -8.803, 11.057], [-3.852, -11.004, 11.057], [-5.135, -13.205, 11.057], [-2.568, 0.0, 11.057], [-1.284, -2.201, 11.057], [-2.568, -4.402, 11.057], [-3.852, -6.602, 11.057], [-5.135, -8.803, 11.057], [-5.135, -11.738, 9.029], [-6.419, -13.939, 9.029], [-3.852, -0.734, 9.029], [-2.568, -2.934, 9.029], [-3.852, -5.135, 9.029], [-5.135, -7.336, 9.029], [-6.419, -9.537, 9.029], [-7.703, -11.738, 9.029], [-8.987, -13.939, 9.029], [-6.419, -0.734, 9.029], [-5.135, -2.934, 9.029], [-6.419, -5.135, 9.029], [-7.703, -7.336, 9.029], [-8.987, -9.537, 9.029], [-10.271, -11.738, 9.029], [-3.852, -13.939, 9.029], [-1.284, -0.734, 9.029], [-7.703, -2.934, 9.029], [-1.284, -5.135, 9.029], [-2.568, -7.336, 9.029], [-3.852, -9.537, 9.029], [-3.852, -12.471, 7.016], [-5.135, -14.672, 7.016], [-2.568, -1.467, 7.016], [-1.284, -3.668, 7.016], [-2.568, -5.869, 7.016], [-3.852, -8.07, 7.016], [-5.135, -10.271, 7.016], [-6.419, -12.471, 7.016], [-7.703, -14.672, 7.016], [-5.135, -1.467, 7.016], [-3.852, -3.668, 7.016], [-5.135, -5.869, 7.016], [-6.419, -8.07, 7.016], [-7.703, -10.271, 7.016], [-8.987, -12.471, 7.016], [-10.271, -14.672, 7.016], [-7.703, -1.467, 7.016], [-6.419, -3.668, 7.016], [-7.703, -5.869, 7.016], [-8.987, -8.07, 7.016], [-10.271, -10.271, 7.016]]}}], "notes_on_the_results": {"notes": ["in the slab's own method the sheet's conduction edge lies at −0.17 eV from the Fermi level, so with 0.1 eV of smearing electrons enter that band and hold the Fermi level there; the electron barrier uses HSE06's edge with its spin–orbit shift, which lies at −0.21 eV from that one", "a negative electron barrier means that there is none, and its size is overstated, by up to 0.21 eV, since in the slab's own method, which has no spin–orbit coupling, that band begins to fill so much later"]}, "run_times": ["starting structure from the learned potential PET-MAD, 2 runs (153 to 174 atoms): 74 to 90 s each on 16 vCPUs (AMD EPYC, Intel Xeon).", "r²SCAN+rVV10 relaxation in our DFT code, 2 runs (153 to 174 atoms): 3,260 to 3,324 s each on 60 vCPUs (Intel Xeon).", "r²SCAN+rVV10 single point in our DFT code, 2 runs (153 to 174 atoms): 438 to 753 s each on 60 vCPUs (AMD EPYC).", "r²SCAN+rVV10 single points on the whole and its two parts in our DFT code, 2 runs (153 to 174 atoms): 293 to 393 s each on 60 vCPUs (AMD EPYC).", "HSE06 run on the free sheet of BiOCl for its spin–orbit shifts, without the coupling, started from r²SCAN, in our DFT code (6 atoms): 737 s on 16 vCPUs (Intel Xeon).", "HSE06 run on the free sheet of BiOCl for its spin–orbit shifts, with the coupling, started from r²SCAN, in our DFT code (6 atoms): 1,462 s on 16 vCPUs (Intel Xeon)."]}